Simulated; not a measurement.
{"formula": "Sr2InNbO6", "space_group": "P2_1/c", "property": "point defect", "of": {"defect": "Sr vacancy"}, "method": {"name": "r²SCAN supercell at one k-point, searched from several starting structures in PBEsol, corrected for its size, and set against HSE06's band edges", "program": "VASP 6.6.1, with our DFT code for the band edges and the permittivity, and pydefect 0.10.1 for the correction", "known_error": "This sort of defect wasn't checked systematically, but donors' levels deeper than 0.1 eV were 0.4 eV from measured ones on average, and anion vacancies' 0.6 eV, and localised holes were up to 0.8 eV too deep; formation energies were 0.5 eV off for Schottky and Frenkel pairs, nearly all in halides, and a like calculation of neutral oxygen vacancies was 0.8 eV off."}, "notes": ["Charges from +4 to −2 were calculated, in a supercell of 80 atoms whose images lie 11.5 Å apart. There, at one mean-value k-point, away from Γ, VASP relaxed 67 defect structures with PBEsol, and then, with r²SCAN, the best at each charge that the defect held. A relaxation stops, often at its first step in the second functional, once it is predicted to gain under 4 meV more in the first or 8 meV in the second, and that gain is counted. One that runs out of steps may have up to 50 meV left. The size correction (after Kumagai and Oba) uses a static permittivity of 23 to 26 by axis.", "At a charge of 0 or above, the vacancy's holes can bond the anions around it in many ways. So further starting structures brought those anions together, or moved one towards the empty site. The most promising new structures, if any, were also relaxed in r²SCAN, and count where it finds them clearly lower. A still lower one isn't ruled out.", "Each charge's spin was chosen at a k-point that splits degenerate levels, and in PBEsol unless another came close there, so a higher one may be the true one. Only the nearest neighbours are listed, so longer bonds may be left out. In such a compound of Nb, HSE06's gap may be too wide as well as too narrow, and the levels' depths err with it. The edges' error also passes into the formation energies of charged states, and of those with a shallow or localised carrier.", "The remaining notes are on the crystal's structure and ground state.", "In a wide-gap oxide of Ti, V, Nb, Ta, Mo or W, the gap in r²SCAN is typically 0 to 15% below the measured edge of absorption, by our tests."], "caution": "Some of these results are doubtful; see the notes after them.", "structure": {"cell": {"a": 5.734, "b": 5.769, "c": 9.947, "beta": 125.29}, "sites": [["Sr", "4e", 0.2435, 0.0303, 0.7496], ["In", "2a", 0, 0, 0], ["Nb", "2d", 0.5, 0, 0.5], ["O", "4e", 0.1909, 0.206, 0.4646], ["O", "4e", 0.2579, 0.7257, 0.4623], ["O", "4e", 0.33, 0.0162, 0.2605]], "relaxed_in": "r²SCAN", "starting_structure": "a measured one from the Crystallography Open Database"}, "values": {"host_band_gap_eV": 5.28, "stable_charges": null, "transition_levels": [{"charges": "+2/+1", "above_valence_band_eV": 0.77, "below_conduction_band_eV": 4.51}, {"charges": "+1/0", "above_valence_band_eV": null, "below_conduction_band_eV": null}, {"charges": "0/-1", "above_valence_band_eV": null, "below_conduction_band_eV": null}, {"charges": "-1/-2", "above_valence_band_eV": 1.29, "below_conduction_band_eV": 3.98, "kind": "hole localised at the defect"}], "formation_energy_with_fermi_level_at_valence_band_top_eV": {"+4": null, "+2": 2.11, "+1": 2.88, "0": null, "-1": 4.91, "-2": 6.21}, "formation_energy_with_fermi_level_in_mid_gap_eV": 0.93, "growth_for_these_energies": {"favours_the_defect": "most", "chemical_potentials_from_elements_at_0_K_eV": {"Sr": -5.66}, "in_equilibrium_with": ["O₂ gas at 1000 K and 1 bar", "solid In₂O₃ from the Materials Project", "solid Sr₂Nb₂O₇ from the Materials Project"]}, "opposite_growth": {"chemical_potentials_from_elements_at_0_K_eV": {"Sr": -2.58}, "in_equilibrium_with": ["elemental In", "solid SrO from the Materials Project", "solid Sr₆Nb₂O₁₁ from Alexandria"], "adds_to_formation_energy_eV": 3.08}, "unpaired_electrons": {"+2": 2, "+1": 1, "0": 0, "-1": 1, "-2": 0}}, "ground_state": {"method": "r²SCAN", "program": "our DFT code", "energy_above_hull_meV_per_atom": 0, "magnetic_order": "none"}, "notes_on_the_results": {"notes": ["Aligned by the mean electrostatic potential, HSE06's valence-band top lies 0.75 eV below r²SCAN's, and its conduction-band bottom 0.35 eV above r²SCAN's, whose gap is 4.18 eV with the supercell's settings. Unless it is said below, a deep level stays put while those edges move, so its depth changes by that edge's shift.", "At the level (−1/−2) the hole is localised on a single O (one with 1 In, 1 Nb and 2 Sr neighbours). Its energy is taken from the orbital that it empties, in the distorted cell with that orbital filled, since r²SCAN would spread it out, and moves with the valence-band top from r²SCAN to HSE06.", "At a charge of −2, its 8 nearest O (at first 2.52 to 2.86 Å away) move about 0.15 Å outwards. At a charge of +1, with one unpaired electron and 91% of the atoms' spin on two O, one O atom nearby moves 1.1 Å, and then has 1 O at 1.34 Å, while one other O atom moves 1.0 Å. At a charge of +2, with two unpaired electrons and 90% of the atoms' spin on two O, one O atom nearby moves 2.0 Å, into the empty site, and then has 1 O at 1.23 Å. At a charge of −1 the defect has the localised hole. 78% of its orbital is on one O, with 6% on another O nearby. The first O's bond to Nb, of 1.94 Å, lengthens by 0.26 Å, its bond to In, of 2.13 Å, lengthens by 0.03 Å, and its 2 bonds to Sr, of 2.70 to 2.86 Å, change by between −0.03 and +0.06 Å.", "At a charge of +4 it or the atoms near it can rearrange, but the best such structure that was found misses being stable by 0.20 eV where it comes nearest: one O atom nearby moves 2.5 Å, into the empty site, and then has 2 O at 1.40 to 1.48 Å, while one other O atom moves 1.5 Å, and 4 atoms have between them formed 3 O–O bonds of 1.40 to 1.50 Å.", "The following capture's numbers are only for information, and aren't settled, since the energy of one of its two charges isn't. At a charge of +1 the defect can capture an electron from the conduction-band bottom, which frees 3.86 eV. The atoms then move, by 3.0 amu^½ Å in mass-weighted distance, and give 1.52 eV to phonons, so the emission peaks at 2.34 eV. Of that relaxation, 0.44 eV is the correction for the cell's size, mostly for the ions' polarisation beyond it. The motion and its forces are only those within the cell. By the forces that set off that motion, the phonons' mean energy is 85 meV, and so the Huang–Rhys factor is 18. That makes the band 0.85 eV wide at half its height in the cold, and 0.88 eV at 300 K. The two states' parabolas cross 0.90 eV up, which is the classical barrier to capture without light. Any error in HSE06's gap passes into these energies. This capture is at the level (+1/0), 1.41 eV above the valence-band top and 3.86 eV below the conduction-band bottom. That isn't among the levels above, since the state at a charge of 0 misses being stable by 0.40 eV where it comes nearest. In that state, one O atom nearby moves 1.0 Å, and then has 1 O at 1.54 Å, while one other O atom moves 0.9 Å.", "Where this defect's charge is +4, +2 or +1, an atom has left its site, or a carrier lies some way off, so the defect has no clear centre. The size correction's point charge is then put at whichever of several places, among the defect's parts, makes the correction largest. One point charge describes so extended a defect only roughly, so those energies and their levels are less sure.", "A state at a charge of +3 isn't counted, since this method can't put a further, loosely held hole on the same footing as the trapped first one.", "The closed shell at a charge of 0 came out unstable beside a stable open one, from whose structure it wasn't started. So a lower form or spin of it may have been missed, and its energy and levels aren't settled. With the Fermi level at the valence-band top, In on Sr's site and a distant vacancy of In together cost 1.6 eV less, so there this vacancy may turn into such a pair. By this method a hole also traps itself in the perfect crystal, by 0.59 eV, so no more than the rest of its depth binds it to the defect.", "These numbers aren't settled, and are only for information. With the Fermi level at the valence-band top, the formation energy came out at 4.29 eV at a charge of 0. Counted from the valence-band top, the runs put the level (+1/−1) at 1.02 eV.", "O₂ is taken as no richer than at 1000 K and 1 bar, and all else is at 0 K. With the Fermi level less than 2.17 eV below the conduction-band bottom its energy is below zero, so it would form until it had pushed the Fermi level back.", "At a charge of +3 another of the defect's structures may be lower than the one that was picked from the search in PBEsol, so that state's energy may be some tenths of an eV too high.", "Separate calculations, on this crystal or similar ones, suggest that, at a charge of +4 or +3, the vacancy may have a lower structure than this search found. So the values that this is estimated to change most aren't given, and others may be off by some tenths of an eV. The other values and notes are for the structures that were found, which may persist behind a barrier that wasn't calculated.", "The remaining notes are on the crystal's structure and ground state.", "Learned potentials relaxed some other structures of this formula and put them higher, and DFT didn't calculate them, so one may still be lower."]}, "run_times": {"this_property": ["Our DFT code, r²SCAN single point (20 atoms, 36 k-points): 15 s on 4 vCPUs (AMD EPYC).", "Our DFT code, HSE06 single point with band energies (20 atoms, 24 k-points, bands at 5 k-points): 77 s on 16 vCPUs (AMD EPYC).", "Our DFT code, r²SCAN single point with band energies (20 atoms, 64 k-points, bands at 4 k-points): 15 s on 4 vCPUs (AMD EPYC).", "Our DFT code, r²SCAN DFPT Γ-point phonons, permittivity and Born charges with their ground state (20 atoms, 36 k-points, further k-points of its own for the field's response): 1.8 min on 16 vCPUs (Intel Xeon).", "pydefect, finite-size charge corrections, 59 runs: 2 to 4 s each on 4 vCPUs, summing to 2.2 min.", "Its runs, timed or not, include those on the perfect crystal, and any on an element, but not those behind its hull of competing phases."]}}